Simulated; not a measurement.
{"formula": "Pb2HfTiO6", "space_group": "I4mm", "property": "refractive index and optical absorption", "method": {"name": "r²SCAN by independent particles, moved to HSE06's gap, without excitons, local fields, phonons or spin–orbit coupling", "program": "dft", "known_error": "In our tests on 54 crystals with direct gaps over 1.2 eV, it missed the refractive index measured below the gap by 3% on average, while Abbe numbers were about a quarter too high, and absorption near the edge was often only half the measured."}, "notes": ["If p, d or f levels of Pb form a band edge, spin–orbit coupling mixes them, which can brighten a weak or forbidden transition, though not one that parity forbids, and can shrink the spread between polarisations.", "The onsets share the error of HSE06's gap. In our tests on 25 oxides of early transition metals to which it gave 2 to 4 eV, HSE06 missed the measured gap, mostly an edge of absorption, by 0.4 eV on average, and was usually too wide.", "Coordinates of k are in the reciprocal axes of the conventional cell.", "The remaining notes are on the crystal's structure and ground state.", "The gap in r²SCAN is typically 20 to 30% too narrow, by our tests."], "caution": "Some of these results are doubtful; see the notes after them.", "structure": {"cell": {"a": 5.671, "c": 8.318}, "sites": [["Pb", "4b", 0, 0.5, 0], ["Hf", "2a", 0, 0, 0.2241], ["Ti", "2a", 0, 0, 0.7225], ["O", "2a", 0, 0, 0.4571], ["O", "2a", 0, 0, 0.9414], ["O", "8c", 0.2438, 0.2438, 0.6885]], "relaxed_in": "r²SCAN", "starting_structure": "a calculated one from the Materials Project"}, "values": {"refractive_index_at_long_wavelengths": 2.38, "electronic_permittivity": 5.67, "refractive_index_at_589_nm": 2.47, "refractive_index_at_589_nm_by_polarisation": {"across c": 2.48, "along c": 2.46}, "birefringence_at_long_wavelengths": 0.008, "birefringence_at_589_nm": 0.011, "abbe_number": 21, "onset_of_direct_absorption_at_1_per_μm_eV": 4.04, "onset_above_band_gap_eV": 0.61, "onset_of_direct_absorption_at_10_per_μm_eV": 4.53, "direct_absorption_at_589_nm_per_μm": 0, "efficiency_of_an_ideal_solar_cell_0.5_μm_thick_by_direct_absorption_percent": 0.0}, "ground_state": {"method": "r²SCAN", "program": "dft", "energy_above_hull_meV_per_atom": 26, "magnetic_order": "none"}, "notes_on_the_results": {"notes": ["Every transition is moved up by 0.78 eV, which makes the least direct gap 3.87 eV, as in HSE06. The band gap in HSE06 is 3.43 eV, and without phonons nothing is absorbed between the two.", "The transition across r²SCAN's least direct gap, at the zone-boundary point k = (0, 0, 1), is forbidden or nearly so: its Kane energy 2|p|²/m is under 0.01 eV. The first transition at that point whose mean Kane energy is 1 eV or more lies 0.17 eV higher.", "Some polarisation reaches 1 per μm at 4.00 eV, and at 4.17 eV all of them do, a spread of 0.17 eV. By axis, it is first reached at 4.17 eV across c and 4.00 eV along c.", "Up to 11 eV, the mean ε₂, smoothed by 0.1 eV, has peaks of 9.0 at 5.8 eV and 10 at 7.6 eV.", "Spin–orbit coupling, which is left out, narrows the least direct gap by 0.30 eV, and may move the onsets by as much. A solar cell's efficiency could be far from this one."]}, "run_times": {"this_property": ["HSE06 single point with band energies (10 atoms, 75 k-points, bands at 6 k-points): 56 s on 16 vCPUs (AMD EPYC).", "r²SCAN single point with independent-particle optics (10 atoms, 5×5×5 k-mesh, 91 bands, k·p interpolation between the k-points): 21 s on 4 vCPUs (AMD EPYC).", "r²SCAN single point with independent-particle optics (10 atoms, 5×5×5 k-mesh, 1 k-point for the optics, 27 empty bands): 8 s on 4 vCPUs (AMD EPYC).", "Together these used 17 vCPU-minutes."]}}